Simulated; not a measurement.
{"formula": "LaCo2PaO6", "space_group": "R-3", "property": "magnetic ground state among collinear orders", "method": {"name": "r²SCAN+U (U = 2.3 eV on Co)", "program": "dft", "known_error": "On oxides and halides with a U in our tests, it told rightly whether a magnet has a net moment or is an antiferromagnet in 158 of 184, missed measured ordered moments by 0.3 μB on average, and gave an order to 10 of 11 that really have none."}, "notes": ["The moments are spins alone, and a site's is that within a sphere whose radius is about 0.4 of its atom's shortest bond.", "The values with spin–orbit coupling rest on a further run, with no atom moved and the spins started along c. All the others leave it out.", "Few compounds of Pa have been made, so a missing competing phase is likelier than usual.", "In our tests on oxides, the gap in r²SCAN with a U missed measured ones by 0.5 eV on average, and was about as often too wide as too narrow."], "caution": "Some of these results are doubtful; see the notes after them.", "values": {"magnetic_order": "antiferromagnetic", "kind_of_order_is_decided_in_this_method": false, "net_moment_μB_per_formula_unit": 0.0, "site_moments_μB": {"Co": [2.56, -2.56], "O": [0.08, -0.08]}, "with_spin_orbit": {"sizes_of_spin_moments_μB": {"Co": 2.56}}, "without_it_on_the_same_k_points": {"sizes_of_spin_moments_μB": {"Co": 2.56}}, "list_of_orders": [{"order": "the ground state's order (spins opposed in none of the Co–Co pairs at 3.24 Å and all at 5.96 Å)", "energy_meV_per_magnetic_atom": -0.3}, {"order": "parallel spins", "energy_meV_per_magnetic_atom": 0}, {"order": "spins opposed in 1/3 of the Co–Co pairs at 3.24 Å and 1/3 at 5.96 Å", "energy_meV_per_magnetic_atom": 1.0}, {"order": "spins opposed in 1/3 of the Co–Co pairs at 3.24 Å and 2/3 at 5.96 Å", "energy_meV_per_magnetic_atom": 1.1}, {"order": "spins opposed in all of the Co–Co pairs at 3.24 Å and all at 5.96 Å", "energy_meV_per_magnetic_atom": 4.9}]}, "structure": {"cell": {"a": 5.491, "c": 17.111}, "sites": [["La", "3a", 0, 0, 0], ["Co", "6c", 0, 0, 0.1859], ["Pa", "3b", 0, 0, 0.5], ["O", "18f", 0.0017, 0.316, 0.1007]], "relaxed_in": "r²SCAN+U (U = 2.3 eV on Co)", "starting_structure": "a calculated one from the Alexandria database"}, "ground_state": {"method": "r²SCAN+U", "program": "dft", "energy_above_hull_meV_per_atom": 156}, "notes_on_the_results": {"notes": ["By their coarse meshes of k-points, the list's energies can be several meV off.", "The magnetic order is undecided, since the lowest states are too close to rank with confidence. One of them has a net moment of 6.0 μB per formula unit, and the values are for another. Spins are parallel out to 5.49 Å, and opposed in all of the Co–Co pairs at 5.96 Å and in 1/4 at 6.37 Å.", "This is the lowest state found from ten collinear starts. The list's distances and energies, per Co, are from rougher runs with fewer k-points, on the structure relaxed from parallel spins. With the full k-points, and relaxed only where that promised a gain, this state lies 0.3 meV per Co below parallel spins. Relaxing this order promised next to no gain, so its structure is the one to which the parallel start relaxed. The gap depends on the order: in r²SCAN+U and on the same k-points, another state, with a net moment of 6.0 μB per formula unit, has a gap that is 0.14 eV narrower. The list leaves out further states, from +1.4 up.", "The electrons with a U may settle in several states, and this is the lowest that a search found in this cell."]}}